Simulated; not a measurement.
{"formula": "Sc11Nb3O24", "space_group": "P1", "property": "point defect", "of": {"defect": "interstitial H"}, "method": {"name": "HSE06 supercell at one k-point, with the atoms held where r²SCAN left them after a search in PBEsol, and corrected for its size", "program": "VASP 6.6.1, with our DFT code for the band gap and the permittivities, and pydefect 0.10.1 for the correction", "known_error": "Hydrogen's levels were 0.09 eV from measured ones on average in eight semiconductors, though in wide gaps it came out deep where a shallow state is also seen."}, "notes": ["Charges from +1 to −1 were calculated, in a supercell of 114 atoms whose images lie 9.3 Å apart. There, at one mean-value k-point, away from Γ, VASP relaxed eleven defect structures with PBEsol, and then, with r²SCAN, the best at each charge that the defect held. A relaxation stops, often at its first step in the second functional, once it is predicted to gain under 4 meV more in the first or 8 meV in the second, and that gain is counted. One that runs out of steps may have up to 50 meV left. The size correction (after Kumagai and Oba) uses a static permittivity of 25 to 35 by axis.", "Only its likeliest places were calculated, so a lower one may have been missed. Only the nearest neighbours are listed, so longer bonds may be left out.", "In such a compound of Nb, HSE06's gap may be too wide as well as too narrow, and the levels' depths err with it.", "The remaining notes are on the crystal's structure and ground state.", "In a wide-gap oxide of Ti, V, Nb, Ta, Mo or W, the gap in r²SCAN is typically 0 to 15% below the measured edge of absorption, by our tests."], "structure": {"cell": {"a": 7.866, "b": 7.887, "c": 7.921, "alpha": 71.33, "beta": 72.25, "gamma": 72.31}, "sites": [["Sc", "1a", 0, 0, 0], ["Sc", "1a", 0.02, 0.7955, 0.6767], ["Sc", "1a", 0.1776, 0.3567, 0.8835], ["Sc", "1a", 0.2123, 0.1602, 0.5556], ["Sc", "1a", 0.3159, 0.971, 0.2177], ["Sc", "1a", 0.4994, 0.4954, 0.4864], ["Sc", "1a", 0.5347, 0.2833, 0.176], ["Sc", "1a", 0.6789, 0.8613, 0.3817], ["Sc", "1a", 0.7099, 0.6495, 0.0634], ["Sc", "1a", 0.8231, 0.4649, 0.7112], ["Sc", "1a", 0.8914, 0.1789, 0.3511], ["Nb", "1a", 0.0995, 0.5815, 0.2858], ["Nb", "1a", 0.3928, 0.6759, 0.8419], ["Nb", "1a", 0.6062, 0.0791, 0.7762], ["O", "1a", 0.0194, 0.2416, 0.7842], ["O", "1a", 0.0208, 0.3498, 0.4033], ["O", "1a", 0.0982, 0.1642, 0.1095], ["O", "1a", 0.1123, 0.9897, 0.4583], ["O", "1a", 0.1904, 0.8041, 0.1544], ["O", "1a", 0.2032, 0.8935, 0.7818], ["O", "1a", 0.2502, 0.5063, 0.0333], ["O", "1a", 0.2794, 0.5882, 0.6887], ["O", "1a", 0.3298, 0.4332, 0.3643], ["O", "1a", 0.3787, 0.2137, 0.6912], ["O", "1a", 0.4371, 0.0641, 0.3713], ["O", "1a", 0.4749, 0.1511, 0.0073], ["O", "1a", 0.52, 0.7443, 0.285], ["O", "1a", 0.5157, 0.8382, 0.8952], ["O", "1a", 0.588, 0.6626, 0.6169], ["O", "1a", 0.6056, 0.4887, 0.9466], ["O", "1a", 0.6918, 0.3027, 0.6441], ["O", "1a", 0.6911, 0.4024, 0.2686], ["O", "1a", 0.742, 0.9841, 0.5552], ["O", "1a", 0.7774, 0.0793, 0.1919], ["O", "1a", 0.8303, 0.9384, 0.8685], ["O", "1a", 0.8809, 0.7072, 0.1903], ["O", "1a", 0.9333, 0.5636, 0.8676], ["O", "1a", 0.9698, 0.6586, 0.5079]], "relaxed_in": "r²SCAN", "starting_structure": "a calculated one from the Materials Project"}, "values": {"host_band_gap_eV": 4.8, "stable_charges": [1, -1], "further_charges_may_be_stable": true, "transition_levels": [{"charges": "+1/-1", "above_valence_band_eV": 3.83, "below_conduction_band_eV": 0.97}]}, "ground_state": {"method": "r²SCAN", "program": "our DFT code", "energy_above_hull_meV_per_atom": 8, "magnetic_order": "none"}, "notes_on_the_results": {"notes": ["VASP then ran HSE06 on four of the defect's structures and on the perfect cell, with the atoms held. Those are the states that were stable in r²SCAN or might become so, and the hybrid hasn't tested any other charge. The valence-band top is the perfect cell's highest level, moved by r²SCAN's step from its k-point to the true top, and the gap of 4.8 eV is HSE06's by our DFT code.", "As the Fermi level rises through the gap, the defect's charge goes from +1 to −1. (+1/−1) lies 3.83 eV above the valence-band top and 0.97 eV below the conduction-band bottom. It takes more than one electron at once, but there the charge 0 lies 0.07 eV higher, so near that a negative U isn't shown.", "Counting from the valence-band top, the study from r²SCAN's energies, in the same gap, has (+1/−1) at 3.67 eV.", "At a charge of +1, it has 1 O at 0.99 Å. At a charge of −1, it has 1 Nb at 1.83 Å, 1 Sc at 2.19 Å and 2 O at 2.20 Å."]}, "run_times": {"this_property": ["Our DFT code, r²SCAN single point (38 atoms, 3×3×3 k-mesh): 71 s on 4 vCPUs (AMD EPYC).", "Our DFT code, HSE06 single point with band energies (38 atoms, 12 k-points, bands at 3 k-points): 5.1 min on 16 vCPUs (Intel Xeon).", "Our DFT code, r²SCAN single point with band energies (38 atoms, 60 k-points, bands at 4 k-points): 29 s on 16 vCPUs (AMD EPYC).", "Our DFT code, r²SCAN DFPT Γ-point phonons, permittivity and Born charges with their ground state (38 atoms, 3×3×3 k-mesh, further k-points of its own for the field's response): 4.9 min on 16 vCPUs (AMD EPYC).", "pydefect, finite-size charge corrections, 19 runs: 2 to 9 s each on 4 vCPUs, summing to 61 s.", "Its runs, timed or not, include those on the perfect crystal, and the semilocal search for the defect's structures."]}}